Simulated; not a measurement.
{"step": "a step that breaks As8–Cl248, Al111–O156, Al144–O249 and O249–H251 and forms As8–O249, O156–H251, O167–Al173, Al182–Cl248 and Al233–O249, which the search gave in place of As–Cl + H₂O → As–OH + HCl", "site": "a dangling bond on As, backed by one As, one Ga and one In", "place": "1.4 Å into the In₀.₅Ga₀.₅As from interface 2, the lower As-terminated (001) face of In₀.₅Ga₀.₅As under Al₂O₃", "stack": "Al₂O₃ on As-terminated In₀.₅Ga₀.₅As(001)", "model": "The clean cell has 247 atoms and is 11.8 × 11.7 Å in the plane. It repeats 20 Å of In₀.₅Ga₀.₅As and 12 Å of amorphous Al₂O₃, with no vacuum. The cell is a periodic stack of 20 Å of In₀.₅Ga₀.₅As(001), at its own r²SCAN lattice in the plane, and 12 Å of amorphous Al₂O₃, of about 3.2 g/cm³. The alloy is ordered, with In and Ga in alternate planes that are normal to the interface. The channel's two faces have 13 As–Al and 4 As–H bonds, and 4 As–As between their own atoms. The film has just enough oxygen to close every shell. The learned potentials NEP89 and PET-MAD melted the film and cooled it over about 110 ps, with restraints that kept the faces' chosen bonds, the layers and a small dipole, and kept it from crystallising. It was chosen from several such quenches for a clean gap and a weak field in the channel, in r²SCAN. r²SCAN made and undid 12 defects in it, to let it settle, and relaxed its atoms and its period. A real interface has many local structures, and this is only one model. Its faces' As was allowed to bond to the film's metal but not to O, which sets a large dipole. Seven As atoms there are threefold. In HSE06 the film's bands, and probably its defects' levels with them, lie 1.7 eV lower against the channel than on a cation-terminated (001) face, and the barrier for electrons is 1.1 eV in place of 2.8. Measured barriers are nearer the latter.", "method": "Plane-wave PAW DFT in our DFT code, with waves that fade out about a cutoff of 510 eV and end at 561, the one k-point (¼, ¼, ¼) and 0.01 eV of Gaussian smearing. A model of springs sketched routes for this step, with its possible partners and the sides from which they meet. PET-MAD and another learned potential followed those, and proposed 2 routes. The meta-GGA r²SCAN took a single point at each one's top, and relaxed the ends of each, with all atoms free in a fixed lattice. It ran a climbing-image nudged elastic band of five inner images on 2 of them, and the one with about the lowest top is given, with a preference for the named bonds and for low ends. The screened hybrid HSE06 then relaxed that route's ends and band again. The values in the double range-separated hybrid HISS are single points on HSE06's structures. The values in r²SCAN+rVV10 and the GGA RPBE are single points on r²SCAN's structures. The periodic images of each stage's fitted dipole are removed by this study's own model of layered dielectrics. Every functional's start, top and end were solved with a search for lower electronic states. This is one step at one site of one model, and another mechanism can be lower. The energies have no vibrations, tunnelling or temperature.", "known_errors": "Against 10 measured activation energies of H₂'s reaction with dangling bonds and of the H's loss, with zero-point terms, HSE06 was 0.35 eV off on average (16% of their size). That missed our marks, but beat predicting no change between like cases. The others' mean misses were: HISS 0.36 eV (17%), r²SCAN 0.39 eV (18%). At the Si and Ge of a channel, its barriers counted from H₂ in the gas were on average 0.33 eV too low (21%), and its energies to free an H atom 0.48 eV too high (18%). Some of the measured barriers count from H₂ dissolved in the oxide, which could move that first error by 0.1 eV (6%) either way. Those are all in Si, SiGe, SiC or SiO₂, and no other material's, passivant's or step's energy was checked. In 162 cases drawn at random, a wider search from another seed found a top over 0.1 eV lower in r²SCAN for 11, by up to 1.05 eV (65% of its barrier). In 124 cases, VASP's r²SCAN barrier on the same structures differed by 0.01 eV on average (0.9%). A site alone was relaxed once from the clean stack's structure, with no search for lower forms. ", "notes": ["The path was begun for the named step, so a more direct one between these ends can be much lower.", "In HSE06 and r²SCAN the step between the relaxed ends differs from its name, as O156–H251 also forms and Cl248–H251 is parted at both ends.", "In HSE06 and r²SCAN the program warned that an end may lie above its minimum, which would make the barrier from it too low.", "In HSE06 the path from the end has to climb at least 0.97 eV out of a well past the top, which is more than its barrier. So no rate is given that way.", "In HSE06 the path passes a well of at least 0.97 eV, so it is more than one step, and only one of its tops was climbed.", "In HSE06 the path dips at least 0.37 eV under its start on that side of the top, so the barrier from that dip is higher.", "In r²SCAN the path from the end has to climb at least 0.99 eV out of a well past the top, which is more than its barrier. So no rate is given that way.", "In r²SCAN the path passes a well of at least 0.99 eV, so it is more than one step, and only one of its tops was climbed.", "In r²SCAN the path dips at least 0.46 eV under its start on that side of the top, so the barrier from that dip is higher.", "The two paths differ in whether Al182–Cl248 changes, so some of the functionals' spread may come from that."], "conventions": "The reaction energy is the end's less the start's. Each is this route's own local minimum, with the reactants or the products side by side, and their lowest form can lie well under it. Atoms keep their numbers in the clean stack, but for added ones and the site's own H, which follow those, and z runs across the layers. Each near atom is given in one periodic image, so a bond may cross the cell's edge. An IAO charge is an atom's charge in our DFT code's intrinsic atomic orbitals.", "bonds_in_HSE06": {"broken": ["As8–Cl248", "Al111–O156", "Al144–O249", "O249–H251"], "formed": ["As8–O249", "O156–H251", "O167–Al173", "Al182–Cl248", "Al233–O249"]}, "barrier_eV": {"HSE06": 1.84, "HISS": 1.87, "r²SCAN": 1.81, "r²SCAN+rVV10": 1.79, "RPBE": 1.87}, "reverse_barrier_eV": {"HSE06": 0.48, "HISS": 0.5, "r²SCAN": 0.44, "r²SCAN+rVV10": 0.44, "RPBE": 0.45}, "reaction_energy_eV": {"HSE06": 1.36, "HISS": 1.37, "r²SCAN": 1.36, "r²SCAN+rVV10": 1.36, "RPBE": 1.42}, "eV over the neutral passivated site alone and H₂O in the gas": {"start": {"HSE06": -0.47, "HISS": -0.55, "r²SCAN": -0.69, "r²SCAN+rVV10": -0.9, "RPBE": 0.06}, "top": {"HSE06": 1.38, "HISS": 1.32, "r²SCAN": 1.12, "r²SCAN+rVV10": 0.89, "RPBE": 1.93}, "end": {"HSE06": 0.89, "HISS": 0.82, "r²SCAN": 0.68, "r²SCAN+rVV10": 0.45, "RPBE": 1.48}}, "agreement_of_the_functionals": {"spread_of_the_barrier": "0.08 eV, or 4% of HSE06's barrier", "all_give_the_reaction_energy_one_sign": true}, "paths": {"HSE06": {"distance_along_it_angstrom": [0.0, 3.85, 6.77, 10.08, 13.69, 17.47, 18.99], "uncorrected_energy_eV": [0.0, 0.6, -0.2, -0.37, -0.11, 1.84, 1.36], "lengths_angstrom": {"As8–Cl248": [2.29, 2.3, 3.2, 3.27, 3.15, 3.09, 2.99], "As8–O249": [4.85, 3.32, 3.46, 3.13, 3.62, 1.94, 1.96], "Al111–O156": [1.91, 1.92, 1.93, 1.94, 1.92, 1.91, 2.47], "Al144–O249": [2.0, 3.7, 4.15, 4.26, 3.63, 3.82, 3.81], "O156–H251": [6.84, 7.25, 6.79, 4.16, 2.37, 2.23, 1.0], "O167–Al173": [2.74, 2.89, 2.81, 3.21, 2.41, 2.22, 2.14], "Al182–Cl248": [2.68, 2.63, 2.41, 2.41, 2.44, 2.49, 2.36], "Al233–O249": [4.01, 3.71, 3.75, 3.17, 1.76, 1.94, 1.91], "Cl248–H251": [5.27, 5.56, 5.15, 2.98, 2.12, 1.33, 1.94], "O249–H251": [0.97, 0.97, 0.97, 0.98, 2.53, 2.65, 3.65]}}, "r²SCAN": {"distance_along_it_angstrom": [0.0, 2.87, 6.05, 9.95, 12.63, 16.32, 17.8], "uncorrected_energy_eV": [0.0, 0.53, 0.52, -0.46, 0.07, 1.8, 1.36], "lengths_angstrom": {"As8–Cl248": [2.33, 2.4, 2.98, 3.22, 3.24, 3.11, 3.0], "As8–O249": [4.83, 3.73, 3.57, 3.17, 3.16, 1.96, 1.99], "Al111–O156": [1.91, 1.92, 1.92, 1.93, 1.91, 1.91, 2.46], "Al144–O249": [2.0, 3.04, 3.8, 4.34, 4.22, 3.79, 3.78], "O156–H251": [6.82, 7.01, 6.69, 4.54, 2.66, 2.23, 1.01], "O167–Al173": [2.74, 2.79, 2.92, 2.91, 3.1, 2.21, 2.12], "Al233–O249": [4.02, 3.77, 3.73, 3.44, 3.09, 1.93, 1.9], "Cl248–H251": [5.3, 5.31, 5.36, 2.7, 2.07, 1.33, 1.93], "O249–H251": [0.97, 0.97, 0.97, 0.97, 2.81, 2.68, 3.66]}}}, "hydrogen's_vibrations_in_r²SCAN": {"moving_atoms_with_all_others_held": ["H251"], "harmonic_modes_per_cm": {"start": [480, 1099, 3546], "top": [413, 782, 2268], "end": [898, 1133, 2768]}, "note": "The top's unstable mode needs atoms that are held here, so it isn't among these, and the top's zero-point term keeps a mode too many.", "zero_point_energy_to_add_eV": {"barrier": {"H": -0.103, "D": -0.073}, "reverse_barrier": {"H": -0.083, "D": -0.059}, "reaction_energy": {"H": -0.02, "D": -0.014}}}, "electrons_in_HSE06": {"gap of In₀.₅Ga₀.₅As, eV": 0.52, "start": {"iao_charges": {"Cl248": -0.16, "O249": -0.66, "H250": 0.37, "H251": 0.4, "As8": 0.24}}, "top": {"iao_charges": {"Cl248": 0.0, "O249": -0.71, "H250": 0.39, "H251": 0.22, "As8": 0.38}}, "end": {"iao_charges": {"Cl248": -0.32, "O249": -0.71, "H250": 0.4, "H251": 0.36, "As8": 0.42}, "localised orbitals over the valence edge of In₀.₅Ga₀.₅As": [{"eV": 1.29, "spin": "both", "filling": 0.0, "largest_shares": {"As8": 0.18, "In11": 0.09, "O249": 0.04, "As24": 0.04}}]}}, "ends_in_HSE06": {"start": [{"atom": "Cl248", "bonds_angstrom": {"As8": 2.29}}, {"atom": "O249", "bonds_angstrom": {"H251": 0.967, "H250": 0.987, "Al144": 1.997}, "bond_angles_degrees": [109.2, 111.8, 119.3]}, {"atom": "H250", "bonds_angstrom": {"O249": 0.987}}, {"atom": "H251", "bonds_angstrom": {"O249": 0.967}}, {"atom": "As8", "bonds_angstrom": {"Cl248": 2.29, "As7": 2.492, "Ga14": 2.619, "In11": 2.703}, "bond_angles_degrees": [81.1, 101.9, 105.2, 119.6, 120.6, 120.7]}], "end": [{"atom": "Cl248", "bonds_angstrom": {"Al182": 2.356}}, {"atom": "O249", "bonds_angstrom": {"H250": 0.969, "Al233": 1.908, "As8": 1.955}, "bond_angles_degrees": [101.4, 104.2, 148.8]}, {"atom": "H250", "bonds_angstrom": {"O249": 0.969}}, {"atom": "H251", "bonds_angstrom": {"O156": 1.003}}, {"atom": "As8", "bonds_angstrom": {"O249": 1.955, "As7": 2.432, "Ga14": 2.619, "In11": 2.84}, "bond_angles_degrees": [82.9, 90.2, 105.4, 111.0, 124.4, 144.7]}]}, "near_atoms_in_HSE06_angstrom": {"start": {"H251": [-4.35, 2.5, 1.51], "Cl248": [0.49, 0.54, 0.77], "O167": [-1.8, -0.3, -1.21], "O156": [0.19, -2.06, -0.81], "Al111": [-1.7, -1.91, -0.53], "Al173": [0.49, -1.25, -2.38], "O249": [-5.27, 2.53, 1.21], "Al182": [0.47, 1.96, -1.51], "O136": [1.03, 0.45, -2.36], "Al233": [-2.45, 1.27, -1.35], "O241": [-1.12, 2.38, -0.9], "As8": [-1.06, 0.46, 2.46], "H250": [-5.8, 1.89, 1.75], "Al118": [1.61, -3.05, -0.26], "O159": [2.15, 2.35, -1.2], "In11": [1.02, -0.7, 3.73], "O131": [3.46, -0.37, -0.92], "O183": [2.03, -2.11, -2.68], "As7": [-2.5, -1.5, 1.93], "As3": [1.85, -2.71, 2.18], "Al147": [-2.16, 3.8, -0.43], "O205": [-3.56, 2.47, -0.65], "Al218": [4.74, 0.48, -0.02], "Ga14": [-2.1, 2.66, 3.43], "As4": [4.66, 0.11, 2.32], "O197": [4.6, 2.22, -0.47], "O160": [-5.44, 0.35, -0.75], "Ga10": [3.84, 2.25, 3.32], "As5": [-2.67, 4.65, 1.9], "Al144": [-5.41, 2.47, -0.78], "In15": [-4.85, -0.58, 3.25], "Al115": [-4.51, 5.36, 0.11], "O127": [-5.72, 4.36, -0.68]}, "top, those over 0.1 Å from the start": {"H251": [0.0, 0.0, 0.0], "Cl248": [0.89, 0.8, 0.57], "O167": [-1.34, -0.35, -1.23], "O156": [0.3, -2.08, -0.74], "Al111": [-1.6, -1.97, -0.52], "Al173": [0.44, -1.13, -2.3], "O249": [-2.35, 0.92, 0.82], "Al182": [0.61, 2.09, -1.54], "O136": [1.11, 0.55, -2.39], "Al233": [-2.3, 1.19, -1.1], "O241": [-1.03, 2.45, -0.96], "As8": [-1.52, 0.22, 2.42], "H250": [-2.88, 1.67, 1.12], "Al118": [1.73, -3.06, -0.26], "O159": [2.35, 2.46, -1.32], "In11": [0.97, -0.74, 3.48], "O131": [3.61, -0.25, -0.97], "O183": [2.05, -1.98, -2.65], "As7": [-2.82, -1.78, 2.02], "As3": [1.78, -2.88, 2.17], "Al218": [4.88, 0.55, -0.01], "Ga14": [-2.31, 2.38, 3.66], "As4": [4.58, 0.08, 2.28], "O197": [4.82, 2.32, -0.35], "O160": [-5.32, 0.41, -0.79], "As5": [-2.76, 4.46, 1.95], "Al144": [-5.3, 2.55, -0.96], "In15": [-5.04, -0.66, 3.32], "O127": [-5.61, 4.39, -0.71]}, "end, those over 0.1 Å from the start": {"H251": [0.67, -1.07, -0.02], "Cl248": [0.87, 0.77, 0.55], "O167": [-1.37, -0.46, -1.35], "O156": [0.58, -1.9, -0.58], "Al111": [-1.89, -1.87, -0.44], "Al173": [0.42, -1.1, -2.32], "O249": [-2.36, 0.82, 0.72], "Al182": [0.63, 2.02, -1.43], "O136": [1.11, 0.56, -2.44], "Al233": [-2.28, 1.17, -1.15], "O241": [-1.05, 2.45, -0.97], "As8": [-1.45, 0.25, 2.36], "H250": [-2.97, 1.51, 1.02], "Al118": [1.85, -3.14, -0.11], "O159": [2.37, 2.44, -1.33], "In11": [1.01, -0.66, 3.45], "O131": [3.59, -0.26, -0.99], "O183": [2.04, -1.97, -2.68], "As7": [-2.8, -1.75, 2.05], "As3": [1.83, -2.88, 2.28], "Al218": [4.83, 0.56, 0.0], "Ga14": [-2.27, 2.42, 3.58], "As4": [4.55, 0.09, 2.29], "O197": [4.82, 2.33, -0.33], "As5": [-2.76, 4.49, 1.93], "Al144": [-5.32, 2.53, -0.97], "In15": [-5.05, -0.6, 3.33], "O127": [-5.63, 4.38, -0.72]}}, "other_routes_in_r²SCAN": ["Its top lies 0.04 eV over the given one's, and in it As8–As24 also breaks and As8–Cl248 doesn't change as named."], "run_times": ["r²SCAN relaxation in our DFT code (247 atoms): 162 s on 16 vCPUs (AMD EPYC).", "r²SCAN single point with a search for lower states in our DFT code, 5 runs (247 to 250 atoms): 108 to 463 s each on 32 vCPUs (AMD EPYC, AMD EPYC 9755, Intel Xeon).", "sketches of the reaction's routes from a model of springs: 6 s on 2 vCPUs (AMD EPYC).", "searches for saddles and their ends with a learned potential, and not DFT (250 atoms): 94 s on one shared H100.", "r²SCAN single point in our DFT code, 2 runs (250 atoms): 82 to 125 s each on 16 vCPUs (AMD EPYC, Intel Xeon).", "r²SCAN relaxation of a reaction's end in our DFT code, 6 runs (250 atoms): 163 to 802 s each on 16 vCPUs (AMD EPYC, AMD EPYC 9755, Intel Xeon).", "search of the reaction's routes with the learned potential PET-MAD (250 atoms): 875 s on 16 vCPUs (AMD EPYC).", "r²SCAN elastic band in our DFT code, 2 runs (250 atoms): 2,121 to 3,396 s each on 32 vCPUs (AMD EPYC, Intel Xeon).", "r²SCAN relaxation of a reaction's end in our DFT code (247 atoms): 15 s on one H100.", "r²SCAN single point with a search for lower states in our DFT code (247 atoms): 16 s on one H100.", "HSE06 relaxation in our DFT code (247 atoms): 280 s on 32 vCPUs (AMD EPYC).", "HSE06 single point with a search for lower states in our DFT code (247 atoms): 54 s on one H200.", "HSE06 relaxation of a reaction's end in our DFT code, 3 runs (247 to 250 atoms): 23 to 25 s each on one H100.", "HSE06 elastic band in our DFT code (250 atoms): 304 s on one H100.", "HSE06 single point with a search for lower states in our DFT code, 5 runs (247 to 250 atoms): 54 to 79 s each on one H100.", "HISS single point with a search for lower states in our DFT code, 5 runs (247 to 250 atoms): 71 to 97 s each on one H100.", "HISS single point with a search for lower states in our DFT code (247 atoms): 81 s on one H200.", "RPBE single point with a search for lower states in our DFT code, 5 runs (247 to 250 atoms): 78 to 270 s each on 32 vCPUs (AMD EPYC, Intel Xeon).", "RPBE single point with a search for lower states in our DFT code (247 atoms): 13 s on one H100.", "r²SCAN+rVV10 single point with a search for lower states in our DFT code, 5 runs (247 to 250 atoms): 88 to 211 s each on 32 vCPUs (AMD EPYC, Intel Xeon).", "r²SCAN+rVV10 single point with a search for lower states in our DFT code (247 atoms): 15 s on one H100.", "r²SCAN displacements of hydrogen in our DFT code, 3 runs (250 atoms): 279 to 648 s each on 16 vCPUs (AMD EPYC, Intel Xeon, Intel Xeon 6975P-C)."]}